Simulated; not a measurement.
{"formula": "Cu3Sn", "space_group": "P6_3/mmc", "property": "dilute substitutional solute", "of": {"solute": "Hf"}, "method": {"name": "r²SCAN supercell, relaxed in a fixed cell and corrected for its strain", "program": "dft", "known_error": "In pure non-magnetic metals, plain r²SCAN missed 22 measured heats of solution by 0.13 eV on average and up to 0.5, 32 changes of volume by 0.6 Å³ and up to 3.8, with transition metals' the worst, and 18 bindings with a vacancy by 0.07 eV and up to 0.2, and all three heats at saturation were 0.3 to 0.7 eV too high; no compound was checked."}, "notes": ["One atom of Hf took the place of one of Sn or Cu in a supercell of 48 atoms that repeats every 9.5 Å, and the atoms were relaxed in the fixed cell. Each of two unlike sites was calculated.", "The values leave out spin–orbit coupling.", "The remaining notes are on the crystal's structure and ground state.", "r²SCAN puts grey tin, the reference for Sn, about 0.1 eV per atom too far below white tin, the metal (against the real difference in Mehl et al., arXiv:2010.07168). So a metal's formation energy can be about 0.1 eV too high for each Sn atom, as our fit to measured intermetallics also finds, with a wide scatter. That changes its energy above the hull only where elemental Sn is a competing phase."], "structure": {"cell": {"a": 5.512, "c": 4.27}, "sites": [["Cu", "6h", 0.8446, 0.6892, 0.25], ["Sn", "2c", "1/3", "2/3", 0.25]], "relaxed_in": "r²SCAN", "starting_structure": "a calculated one from the Materials Project"}, "values": {"replaces": "Sn", "heat_of_solution_from_its_element_eV": 0.04, "chemical_potential_of_the_replaced_atom_for_that_heat_from_its_element_eV": 0.0, "heat_of_solution_at_saturation_eV": 0.93, "change_of_volume_Å3_per_solute_atom": -0.2}, "ground_state": {"method": "r²SCAN", "program": "dft", "energy_above_hull_meV_per_atom": 26, "magnetic_order": "none"}, "notes_on_the_results": {"notes": ["Its heat of solution on Sn is 0.04 eV, counted from hcp Hf (space group P6_3/mmc). By these energies the host lies above a mixture of other phases, and so can't grow in equilibrium. The conditions that those would set stand in for its growth, with a chemical potential, counted from the element at 0 K, of 0.00 eV for Sn. The heat would be 0.21 eV on Cu. At saturation the heat on Sn is 0.93 eV, with chemical potentials, counted from the elements at 0 K, of −0.89 eV for Hf and 0.00 eV for Sn, in equilibrium with elemental Cu, elemental Sn and solid Cu₂HfSn from Alexandria. That heat depends on how stable solid Cu₂HfSn really is, for which only a predicted structure was used. The higher the heat at saturation, the less dissolves. The host lies 26 meV per atom above its competing phases of other formulas, and is taken as level with them for the chemical potentials, which is a convention: setting them by the host and some of those phases could move a heat by many times that much.", "With the Hf on Sn, relaxing moves the nearest atoms: 12 Cu by 0.03 Å outwards on average. The Hf stays on the site, and as nearest neighbours has 12 Cu at 2.77 Å. By the cell's stress and the host's bulk modulus, each atom of Hf would hardly change the crystal's volume, by −0.2 Å³. This state has no moments, and no run started with one on the solute.", "On Cu the Hf would change the volume by +12.7 Å³, and has 8 Cu at 2.69 to 2.91 Å and 4 Sn at 2.87 Å.", "No site between the atoms was calculated. Each cell was relaxed again after the Hf had been pushed 0.3 Å off its place, so that no symmetry could hold it. That gained no more than 0.02 eV. A lower form may still have been missed. Zero-point motion and the entropy of vibrations are left out."]}, "run_times": {"this_property": ["Choice of a supercell: 2 s on 16 vCPUs (Intel Xeon).", "r²SCAN single point, 3 runs (8 atoms, 1,296 k-points): 19 to 21 s each on 4 vCPUs (AMD EPYC), summing to 59 s.", "r²SCAN single point, 4 runs (48 atoms): from 63 s (3×3×3 k-mesh, spin-polarised) to 4.0 min (6×6×6 k-mesh) on 16 vCPUs (AMD EPYC), summing to 8.1 min.", "r²SCAN relaxation in a fixed cell, 6 runs (48 atoms, 3×3×3 k-mesh): from 37 s (4 steps) to 1.8 min (5 steps) on 16 vCPUs (AMD EPYC), summing to 7.1 min.", "Together these used 4.1 vCPU-hours.", "Its runs, timed or not, include those on the perfect crystal, but not any shared ones behind its elements' energies and its competing phases."]}}